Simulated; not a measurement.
{"formula": "AuRh(SO4)2", "space_group": "C2/m", "property": "electronic permittivity and Born charges", "method": {"name": "HSE06 perturbation theory, with the ions held, on the structure from r²SCAN", "program": "dft", "known_error": "In our tests of HSE06 on 19 crystals without moments, the electronic permittivity was typically 2% from the measured one, and at worst 35% too low."}, "notes": ["The indices and the reflectance, at normal incidence, hold well below the gap and above the vibrations, and the polarisability is by Clausius and Mossotti's relation. A single permittivity is a mean over directions, and the single index and the reflectance follow from the mean electronic permittivity. The principal indices are listed lowest first, and the birefringence is their spread.", "Tensors have x along a and y in the plane of a and b, and a Born tensor is that of the atom at its site's listed position, with a row for each direction of the field. An element's sites are numbered in the structure's order.", "The values leave out spin–orbit coupling.", "The remaining notes are on the crystal's structure and ground state.", "In our tests on compounds of Rh, Ir, Pd, Pt or Au with oxygen or a halogen, the gap in r²SCAN was typically 30 to 50% narrower than HSE06's, which may itself be too wide.", "With spin–orbit coupling a gap in r²SCAN is usually too narrow, so it needn't be nearer the real one than the gap without."], "caution": "Some of these results are doubtful; see the notes after them.", "values": {"electronic_permittivity": 3.39, "refractive_index": 1.84, "principal_refractive_indices": [1.762, 1.845, 1.91], "birefringence": 0.149, "reflectance_below_the_gap": 0.088, "electronic_polarisability_Å3_per_formula_unit": 17.7, "electronic_permittivity_tensor": [[3.45, 0, 0.26], [0, 3.41, 0], [0.26, 0, 3.31]], "born_charges_e": [{"site": "Au", "mean": 1.15, "tensor": [[1.36, 0, 0.37], [0, 0.45, 0], [0.54, 0, 1.65]]}, {"site": "Rh", "mean": 3.11, "tensor": [[3.24, 0, 0.19], [0, 3.66, 0], [-0.32, 0, 2.43]]}, {"site": "S", "mean": 4.67, "tensor": [[4.71, 0, -0.54], [0, 5.37, 0], [0.84, 0, 3.93]]}, {"site": "O1", "mean": -1.56, "tensor": [[-1.48, 0, -0.92], [0, -0.9, 0], [-0.92, 0, -2.28]]}, {"site": "O2", "mean": -1.62, "tensor": [[-2.64, 0, 1.51], [0, -0.82, 0], [0.74, 0, -1.42]]}, {"site": "O3", "mean": -1.81, "tensor": [[-1.45, -1.14, -0.17], [-1.14, -2.85, -0.52], [-0.38, -0.75, -1.13]]}]}, "structure": {"cell": {"a": 8.079, "b": 5.206, "c": 8.03, "beta": 98.53}, "sites": [["Au", "2a", 0, 0, 0], ["Rh", "2c", 0, 0, 0.5], ["S", "4i", 0.3324, 0, 0.3069], ["O", "4i", 0.2349, 0, 0.1384], ["O", "4i", 0.2383, 0, 0.4507], ["O", "8j", 0.0578, 0.268, 0.6831]], "relaxed_in": "r²SCAN", "starting_structure": "a calculated one from the Alexandria database"}, "ground_state": {"method": "r²SCAN", "program": "dft", "energy_above_hull_meV_per_atom": 67, "magnetic_order": "none"}, "notes_on_the_results": {"notes": ["Where the gap without exact exchange is narrow or closed, as it is here, HSE06's electronic permittivity can be far off.", "The structure's stability wasn't tested in HSE06. In r²SCAN a vibration at Γ is imaginary, at 110i cm⁻¹."]}, "run_times": {"this_property": ["HSE06 single point (12 atoms, 50 k-points): 13 s on 16 vCPUs (Intel Xeon).", "HSE06 DFPT permittivity and Born charges with their ground state (12 atoms, 50 k-points, further k-points of its own for the field's response): 1.8 min on 16 vCPUs (Intel Xeon).", "Together these used 32 vCPU-minutes."]}}